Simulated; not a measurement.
{"formula": "SbSe2", "space_group": "C2/m", "property": "vacancy", "of": {"defect": "Se vacancy", "site": ["Se", "4i", 0.389, 0, 0.927], "charge": 0}, "method": {"name": "r²SCAN+rVV10 supercell, relaxed in a fixed cell", "program": "dft", "known_error": "In 25 pure metals the vacancy's energy was 0.3 eV from the measured one on average and up to 1.1 eV off, and five vacancies other than O's in compounds with a gap were 0.2 to 1.1 eV too low; no alloy or metallic compound was checked, and of magnetic compounds only two oxides, whose O vacancies were 0.3 and 0.9 eV too high."}, "notes": ["It is in a supercell of 60 atoms that repeats every 11.3 Å.", "Only the neutral defect was calculated, though in a crystal with a gap a charged one may cost less.", "An element's sites are numbered in the order in which the structure lists them.", "The values leave out spin–orbit coupling.", "The remaining notes are on the crystal's structure and ground state.", "Without spin–orbit coupling, a narrow gap in r²SCAN+rVV10 of a compound of Sb, Te, Hg or Tl can be too wide as well as too narrow."], "caution": "Some of these results are doubtful; see the notes after them.", "structure": {"cell": {"a": 11.287, "b": 4.031, "c": 7.951, "beta": 109.73}, "sites": [["Sb", "4i", 0.1056, 0, 0.3264], ["Se", "4i", 0.3463, 0, 0.3961], ["Se", "4i", 0.389, 0, 0.927]], "relaxed_in": "r²SCAN+rVV10", "starting_structure": "a calculated one from the Alexandria database"}, "values": {"formation_energy_with_its_atom_put_in_its_element_eV": 0.72, "the_same_with_no_atom_moved_eV": 1.34, "element_as": "trigonal Se (space group P3_121)", "change_of_net_moment_muB": 0.0}, "ground_state": {"method": "r²SCAN+rVV10", "program": "dft", "energy_above_hull_meV_per_atom": 10, "magnetic_order": "none"}, "notes_on_the_results": {"notes": ["Of the sites that DFT relaxed, the cheapest is Se2.", "Relaxing moves the nearest atom, Se, by 0.36 Å inwards.", "The crystal's gap in r²SCAN+rVV10 is 0.91 eV, and the vacancy leaves no level deep in it, and no free electrons or holes.", "A learned potential (PET-OMat) gave DFT its first guesses, and found no other low minimum by pushing the atoms around this vacancy. From the undistorted crystal, DFT reached the same energy. Also relaxed: Se1, 0.90 eV higher (its largest move is Sb's 0.50 Å and its shortest new contact is Sb–Sb at 3.55 Å).", "The crystal lies above a mixture that has elemental Se, so Se's chemical potential in it may be above the element's, which would raise the energy by as much.", "The remaining notes are on the crystal's structure and ground state.", "The crystal lies 10 meV per atom above another structure of this formula, one built by analogy with a form of BiSe₂, in space group C2/m too but with its atoms arranged differently."]}, "run_times": {"this_property": ["The learned potential PET-OMat, relaxations of a supercell with a vacancy (59 atoms, 2 defect positions): 43 s on 16 vCPUs (AMD EPYC).", "r²SCAN+rVV10 relaxation in a fixed cell, 5 runs (3 k-points): from 16 s (59 atoms, 6 steps) to 42 s (59 atoms, 9 steps) on 16 vCPUs (AMD EPYC), summing to 2.3 min.", "r²SCAN+rVV10 single point, 11 runs (59 atoms): from 11 s (3 k-points) to 43 s (12 k-points) on 16 vCPUs (AMD EPYC), summing to 4.6 min.", "r²SCAN+rVV10 single point, 2 runs (6 atoms): 3 s (30 k-points) and 7 s (120 k-points) on 4 vCPUs (AMD EPYC).", "Together these used 2.0 vCPU-hours.", "Its runs, timed or not, include those on the perfect crystal, but not any shared ones behind its element's energy."]}}